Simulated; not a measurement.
{"fragment": "BH2", "formula": "BH2", "covered_by": "F*, 12 in the cell, or 11.8 a nm²", "face": "Ru(0001)", "about": "Part of a network of reactions for the thermal atomic layer deposition of Ru on itself. The slab was cut from the crystal at rev-vdW-DF2's lattice (a = 2.711, c = 4.276 Å), and is 6.4 Å thick, with its lowest 50% of atoms held. In rev-vdW-DF2's tests of this slab with Cl, CO and an adatom, a finer k-mesh than the energies' moved an energy of adsorption by up to 0.01 eV (0.5%), a wider cell (where the site was the same) by 0.01 eV (0.6%), and more held layers by 0.07 eV (3.3%), where the percentages are of those energies' mean size.", "method": "Plane-wave PAW DFT in our DFT code. rev-vdW-DF2 made the structures and vibrations, from starts that learned potentials proposed, and r²SCAN+rVV10, optB88-vdW and RPBE are single points on those structures. optB88-vdW is close kin to rev-vdW-DF2, so their agreement shows little. RPBE has no dispersion, so it binds large fragments too weakly, to the slab and to each other. A star marks what is adsorbed. Energies are electronic, with no zero-point energy unless they say so. PET-MAD ran with D3 dispersion. The slab is Ru64, with its lowest 32 atoms held, in a cell of 1.02 nm² by 22.5 Å, with a dipole correction. Its k-mesh is 2×2 shifted for structures and 3×3 shifted for energies, which are extrapolated from a Gaussian smearing of 0.2 eV. Each energy had a search for lower electronic states. rev-vdW-DF2's also tested for a magnet, and the other methods have spin only where it found one. In a bond or a structure the slab's atoms are marked (s) and the layer's (l), and z is from the slab's highest atom under the layer alone. Atoms count as bonded within 1.22 times the sum of their covalent radii plus 0.1 Å, and hollows of different stacking aren't told apart. Wavenumbers are with the slab held still, so by the reduced mass the stretch of a bond to one of its atoms is too low, by up to about half where that atom is much the lighter. The layer is held still too, so the stretch of a heavy atom's bond to one of its light atoms can be several times too low. The layer's copies are spectators, and whatever the equation names is added to them. Every structure has that same count, which stay whole on the slab but are arranged anew, and its energy is taken against the layer alone, as its own search arranged it, which needn't be the lowest way. What is added can squeeze the spectators into the rest of a small cell, which can cost more than on a wide face at this coverage. Only a metal atom that is added, bare or in a complex, may bond to spectators, and not if one of its ligands is their like. Any other bond to one counts as another species, and so as another step. Whether such a layer would form, or last at a process's temperature, isn't tested here.", "the_layer_alone_in_rev-vdW-DF2": {"copies_by_their_bonds": {"F to 3 Ru": 8, "F to 1 Ru": 4}}, "known_errors": ["Against 9 binding energies of H, O and small molecules on Ru, Rh and Ir, derived from measurements, the mean absolute error was 0.33 eV (29% of the mean size) in rev-vdW-DF2, 0.49 (43%) in r²SCAN+rVV10, 0.33 (29%) in optB88-vdW and 0.29 (25%) in RPBE. In rev-vdW-DF2, all of them were too strong. RPBE's error is mostly that of NH₃ and two alkanes, which it binds too weakly or not at all. In rev-vdW-DF2, 7 differences between them of over 0.2 eV (0.61 on average) were 25% off, and 100% had the right sign. So rev-vdW-DF2 missed our pass mark (0.2 eV and 25%, with differences under 50% off and 85% right in sign). Trends between faces are barely tested. No measured case had a halogen, a precursor or a large ligand, or was on Mo or a compound.", "That check is of clean faces. Among spectators only two values were checked, water's binding among O on Ru and CO's barrier to burning among O on Rh (with 0.44 of a layer, against the measured 0.5), and the mean absolute error was 0.18 eV (20% of the mean size) in rev-vdW-DF2, 0.33 (37%) in r²SCAN+rVV10, 0.18 (21%) in optB88-vdW and 0.27 (30%) in RPBE. These are too few for a pass.", "A lower arrangement may exist. A fragment that is no step's reactant has seldom had such a start.", "Of 161 random states and tops on covered faces, a search twice as long from another seed found one lower by over 0.1 eV for 29 (18%), by 1.12 eV at most, and only a higher one for 25. It found one for 1 of the 2 that had none.", "In 14 random cases with no spin in the narrower cells, VASP's r²SCAN+rVV10 gave the saddles' heights over their two ends within 0.008 eV of this program's on average (1.0% of their mean size), and 0.04 eV at worst."], "search": "The learned potential PET-MAD relaxed 72 starts, and then 32 changes to the lowest. Some were set aside, as it bonded to a spectator (30 starts); a spectator rose out of contact with the slab (4 starts). Another learned potential relaxed the lowest again. DFT relaxed 4 of the proposed structures.", "reaction": "BH3(g) → BH2* + 0.5 H2(g)", "its_energy_eV": {"covered": {"rev-vdW-DF2": -1.1, "r²SCAN+rVV10": -1.09, "optB88-vdW": -0.91, "RPBE": -0.46, "range": "0.64 eV, 72% of their mean size (0.19 eV without RPBE)", "signs": "agree"}, "clean": {"rev-vdW-DF2": -2.3, "r²SCAN+rVV10": -2.56, "optB88-vdW": -2.09, "RPBE": -1.78}}, "rise_from_the_clean_face_eV": {"rev-vdW-DF2": 1.2, "r²SCAN+rVV10": 1.47, "optB88-vdW": 1.19, "RPBE": 1.32, "range": "0.28 eV, 22% of their mean size (0.28 eV without RPBE)", "signs": "agree"}, "in_rev-vdW-DF2": {"bonded": "B to 3 Ru; H to 1 Ru", "bonded_on_the_clean_face": "B to 3 Ru; H to 1 Ru (×2)", "bonds_to_the_slab_Å": {"B1–Ru(s)": [2.11, 2.21, 2.22], "H2–Ru(s)": [1.75]}, "own_bonds_Å": {"B1–H2": 1.34, "B1–H3": 1.2}, "bader_charge_e": 0.1, "bader_charges_e": {"B1": 0.85, "H2": -0.31, "H3": -0.44}, "work_function_eV": {"the_layer_alone": 7.5, "with_it": 7.67}, "wavenumbers_cm-1": "271 331 456 500 587 634 1392 1763 2580", "to_the_nearest_spectators_Å": ["H2–F(l) 2.70", "H2–F(l) 2.70", "B1–F(l) 2.99"], "structure_Å": "B1 0.00 0.00 1.45; H2 -0.02 1.32 1.67; H3 -0.01 -0.53 2.52; Ru(s) -1.43 -0.89 0.00; Ru(s) 1.41 -0.90 0.01; Ru(s) -0.02 1.46 -0.08; F(l) -1.30 3.69 1.85; F(l) 1.27 3.69 1.85; F(l) -0.03 -2.96 1.84"}, "run_times": ["a search for a fragment's layers with the learned potential PET-MAD (88 atoms): 1,569 s on 16 vCPUs (AMD EPYC).", "anneals by molecular dynamics, and relaxations with a learned potential, and not DFT (76 atoms): 120 s on one shared H100.", "relaxations with a learned potential, and not DFT, 2 runs (76 to 79 atoms): 2 to 3 s each on one shared H100.", "rev-vdW-DF2 relaxation of a slab in our DFT code, 8 runs (76 to 79 atoms): 44 to 240 s each on 16 vCPUs (AMD EPYC, Intel Xeon).", "rev-vdW-DF2 single point on a slab in our DFT code, with a search for lower electronic states, 3 runs (76 to 79 atoms): 32 to 528 s each on 16 vCPUs (AMD EPYC, Intel Xeon).", "a search for a fragment's poses with the learned potential PET-MAD (67 atoms): 75 s on 16 vCPUs (AMD EPYC).", "a search for a fragment's poses among spectators with the learned potential PET-MAD (79 atoms): 315 s on 16 vCPUs (AMD EPYC).", "r²SCAN+rVV10 single point on a slab in our DFT code, with a search for lower electronic states, 2 runs (76 to 79 atoms): 122 to 268 s each on 16 vCPUs (AMD EPYC).", "optB88-vdW single point on a slab in our DFT code, with a search for lower electronic states, 2 runs (76 to 79 atoms): 39 to 52 s each on 16 vCPUs (AMD EPYC).", "RPBE single point on a slab in our DFT code, with a search for lower electronic states, 2 runs (76 to 79 atoms): 35 to 39 s each on 16 vCPUs (AMD EPYC).", "rev-vdW-DF2 force constants of an adsorbate by finite differences in our DFT code (79 atoms): 304 s on 16 vCPUs (AMD EPYC)."]}